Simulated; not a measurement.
{"formula": "Ba6ZrS8", "space_group": "Fm-3m", "property": "surface energy and band edges", "of": {"face": "(2 1 0)", "terminations": ["S, with 2 Ba (out of Ba4S2) at 0.22 Å and S at 0.45 Å beneath it as cut", "Ba2S2 (out of Ba4S2), with S at 0.95 Å beneath it as cut"]}, "method": {"name": "r²SCAN+rVV10 on a slab, with HSE06 for the band edges that are marked so", "program": "dft", "known_error": "In our tests on ten faces, ionisation energies were on average 0.4 eV off in HSE06 and 0.8 in r²SCAN, and up to 1.1 and 1.7 too low (MgO), and seven faces' affinities 0.3 and 0.4 eV off on average, and up to 0.9 and 1.2; the surface energy is untested."}, "notes": ["The band edges are the crystal's own, and leave out the face's states in the gap, which either side may hold.", "The cut isn't flat, but goes round some atoms.", "The cut breaks 10.3 Ba–S (3.13 to 3.17 Å) and 1.7 Zr–S (2.63 Å) bonds per nm², for the two new faces together.", "The slab's two sides differ, so its energy and stress are their means, and any pair of numbers is in the order of the terminations.", "The slab is bare and stoichiometric. A learned potential (PET-OMat) chose its cut and starting positions, from which r²SCAN+rVV10 relaxed it, with its middle held. A reconstruction may have been missed.", "The remaining notes are on the crystal's structure and ground state.", "The gap in r²SCAN+rVV10 is typically 20 to 30% too narrow, by our tests."], "values": {"mean_surface_energy_J_per_m2": 0.64, "ionisation_energy_eV": [4.42, 4.97], "electron_affinity_eV": [1.87, 2.42], "ionisation_energy_hse06_eV": [4.77, 5.31], "electron_affinity_hse06_eV": [1.6, 2.15], "filled_surface_states_above_valence_top_eV": 0.65, "mean_tensile_surface_stress_averaged_over_directions_N_per_m": 0.3, "outer_atoms_move_out_from_slab_middle_A": [{"S": -0.34}, {"Ba": -0.05, "S": -0.03}]}, "structure": {"cell": {"a": 12.519}, "sites": [["Ba", "24d", 0, 0.25, 0.25], ["Zr", "4a", 0, 0, 0], ["S", "8c", 0.25, 0.25, 0.25], ["S", "24e", 0.2103, 0, 0]], "relaxed_in": "r²SCAN+rVV10", "starting_structure": "a calculated one, made by putting other elements into a structure from the Materials Project or the Crystallography Open Database and relaxing it with the learned potential PET-OMat", "slab": {"atoms": 90, "thickness_A": 16.8, "surface_cell": {"a": 12.52, "b": 15.33, "gamma": 114.1}}}, "ground_state": {"method": "r²SCAN+rVV10", "program": "dft", "energy_above_hull_meV_per_atom": 46, "magnetic_order": "none"}, "notes_on_the_results": {"notes": ["Another cut of this face gives 0.62 J/m², as the mean of its two sides."]}, "run_times": {"this_property": ["The learned potential PET-OMat, first guess at the structure, which DFT may not use (15 atoms): 9 s on 4 vCPUs (Intel Xeon).", "The learned potential PET-OMat, screening and relaxations of candidate slabs, 3 runs (at most 128 atoms): from 65 s (1 face) to 2.4 min (7 faces) on 16 vCPUs, summing to 5.2 min.", "r²SCAN+rVV10 single point, 15 runs: from 21 s (45 atoms, 9 k-points, cell with vacuum) to 7.5 min (75 atoms, 28 k-points, cell with vacuum) on 16 vCPUs, summing to 29 min.", "r²SCAN+rVV10 single point (30 atoms, 4 k-points, cell with vacuum): 64 s on 4 vCPUs (Intel Xeon).", "r²SCAN+rVV10 single point, 4 runs: from 22 s (15 atoms, 36 k-points) to 51 s (30 atoms, 9 k-points, cell with vacuum) on 4 vCPUs (Intel Xeon), summing to 2.1 min.", "r²SCAN+rVV10 relaxation in a fixed cell (30 atoms, 4 k-points, cell with vacuum, 5 steps): 46 s on 4 vCPUs (Intel Xeon 6975P-C).", "r²SCAN+rVV10 relaxation in a fixed cell, 5 runs (4 k-points, cell with vacuum): from 29 s (45 atoms, 6 steps) to 3.0 min (90 atoms, 6 steps) on 16 vCPUs, summing to 7.8 min.", "r²SCAN+rVV10 single point with band energies, 3 runs (bands at 10 k-points, cell with vacuum): from 35 s (45 atoms, 9 k-points) to 4.4 min (90 atoms, 4 k-points) on 16 vCPUs (Intel Xeon), summing to 8.0 min.", "r²SCAN+rVV10 single point with band energies, 2 runs (15 atoms, bands at 1 k-point): 10 s (3×3×3 k-mesh) and 11 s (16 k-points) on 4 vCPUs (Intel Xeon).", "HSE06 single point with band energies (15 atoms, 3×3×3 k-mesh, bands at 1 k-point): 16 s on 16 vCPUs (AMD EPYC 9R45).", "HSE06 single point, 3 runs (cell with vacuum): from 22 s (30 atoms, 4 k-points) to 98 s (60 atoms, 1 k-point) on 16 vCPUs, summing to 3.2 min.", "Together these used 15 vCPU-hours.", "These runs were for 5 cuts of its faces together."]}}